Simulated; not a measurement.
{"formula": "Pd9CuSn2", "space_group": "P4/mmm", "property": "plasma frequency and Fermi velocity", "method": {"name": "r²SCAN", "program": "The DFT code and BoltzTraP2 26.3.1", "known_error": "In our tests on 28 metals, its plasma frequencies missed the measured ones by 13% in the median and were mostly too high, most of all in the magnets Fe and FeSn, at 1.7 and 2.6 times the measured."}, "notes": ["BoltzTraP2 interpolated the bands from 1734 irreducible k-points. The sums over the Fermi surface are at 300 K, without spin–orbit coupling. The plasma frequency is Drude's, unscreened. All electrons are taken to have one mean free path λ, which isn't calculated. Correlations that make electrons heavier are left out."], "values": {"plasma_frequency_eV": 3.59, "rms_fermi_velocity_1e5_m_per_s": 2.95, "resistivity_times_mean_free_path_1e-16_ohm_m2": 13.4, "lowest_plasma_frequency_eV": 3.58, "highest_plasma_frequency_eV": 3.61, "resistivity_times_mean_free_path_along_best_axis_1e-16_ohm_m2": 12.0, "resistivity_times_mean_free_path_along_worst_axis_1e-16_ohm_m2": 14.2}, "structure": {"cell": {"a": 3.986, "c": 11.649}, "sites": [["Pd", "1a", 0, 0, 0], ["Pd", "2e", 0, 0.5, 0.5], ["Pd", "2g", 0, 0, 0.3297], ["Pd", "4i", 0, 0.5, 0.1582], ["Cu", "1c", 0.5, 0.5, 0], ["Sn", "2h", 0.5, 0.5, 0.3255]], "relaxed_in": "r²SCAN", "starting_structure": "a calculated one from the Alexandria database"}, "ground_state": {"method": "r²SCAN", "program": "dft", "energy_above_hull_meV_per_atom": 37, "magnetic_order": "none"}, "notes_on_the_results": {"notes": ["The plasma frequency is 3.58 eV in the ab plane and 3.61 along c, with a root mean square of 3.59. On their own k-mesh, these sums have 0.87 states per eV and atom at the Fermi level.", "The resistivity times λ is 14.2 × 10⁻¹⁶ Ω m² in the ab plane and 12.0 along c, with a harmonic mean of 13.4."]}, "run_times": {"this_property": ["r²SCAN single point with band energies (12 atoms, 256 k-points, bands at 50 k-points): 24 s on 4 vCPUs (Intel Xeon).", "r²SCAN single point with band energies, 10 runs (12 atoms, 256 k-points): from 9 s (bands at 288 k-points) to 33 s (bands at 320 k-points) on 16 vCPUs, summing to 3.1 min.", "BoltzTraP2, band interpolation and Boltzmann transport, 5 runs (12 atoms, 10 bands): from 5 s (50 irreducible k-points) to 28 s (1,734 irreducible k-points) on 4 vCPUs (AMD EPYC), summing to 53 s.", "Together these used 55 vCPU-minutes."]}}